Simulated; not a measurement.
{"formula": "Sm3AgSiS7", "space_group": "P6_3", "property": "Raman spectrum", "method": {"name": "harmonic modes at Γ, from force constants, Born charges and Raman tensors by perturbation theory in r²SCAN, with Placzek's formula for a powder's areas at 532 nm and 300 K, off resonance", "program": "Our DFT code, with our own scripts for the modes, their symmetries and their areas", "known_error": "In our tests on 40 insulators, half of 110 measured Raman lines were met within 1.4%, and nine in ten within 7%; the line of largest area was the one that is measured strongest in 8 of 10 crystals (whose spectra we took from memory), and no efficiency was set against a measured one."}, "notes": ["Strongest means of largest area. Widths aren't calculated, and a narrow line may stand taller.", "Only a few kinds of bond are examined in naming a mode's motion, so it may also stretch others.", "Our tests of these vibrations against measurement had no crystal with a partly filled 4f shell in the core.", "Stability away from Γ wasn't calculated.", "The remaining notes are on the crystal's structure and ground state.", "Sm is calculated as trivalent, with its 4f electrons held in the core, so their moment and levels are left out. Its PAW file is pslibrary's, regenerated with an added f projector that was set by agreement with VASP.", "Sm's empty 4f level may really lie below the conduction band, and narrow the gap.", "r²SCAN puts Cu's and Ag's filled d levels too high, so such a compound's gap is typically 0.6 to 1.1 eV too narrow, and can close."], "caution": "Some of these results are doubtful; see the notes after them.", "structure": {"cell": {"a": 10.209, "c": 5.711}, "sites": [["Ag", "2a", 0, 0, 0], ["Sm", "6c", 0.1243, 0.36, 0.4537], ["Si", "2b", "1/3", "2/3", 0.8632], ["S", "2b", "1/3", "2/3", 0.231], ["S", "6c", 0.093, 0.2697, 0.9703], ["S", "6c", 0.1139, 0.5898, 0.7167]], "relaxed_in": "r²SCAN", "starting_structure": "a calculated one from the Materials Project"}, "values": {"lines_allowed_by_symmetry": 34, "strongest_line_cm-1": 395, "strongest_line_percent_of_area": 24, "strongest_line_efficiency_1e-9_per_cm_per_sr": 370, "total_efficiency_1e-9_per_cm_per_sr": 1500, "lines": [{"frequency_cm-1": 35, "symmetry": "A", "area_percent_of_strongest": null, "kinetic_energy_and_motion": "Ag 84%"}, {"frequency_cm-1": 53, "symmetry": "A", "area_percent_of_strongest": 1, "kinetic_energy_and_motion": "Sm 85%"}, {"frequency_cm-1": 75, "symmetry": "E1", "area_percent_of_strongest": 5, "kinetic_energy_and_motion": "Sm 87%"}, {"frequency_cm-1": 78, "symmetry": "E2", "area_percent_of_strongest": 10, "kinetic_energy_and_motion": "Sm 67%, Ag 23%"}, {"frequency_cm-1": 85, "symmetry": "E2", "area_percent_of_strongest": 2, "kinetic_energy_and_motion": "Sm 65%, Ag 21%"}, {"frequency_cm-1": 89, "symmetry": "E1", "area_percent_of_strongest": "<1", "kinetic_energy_and_motion": "Sm 53%, Ag 37%"}, {"frequency_cm-1": 93, "symmetry": "E2", "area_percent_of_strongest": 4, "kinetic_energy_and_motion": "Sm 52%, Ag 37%"}, {"frequency_cm-1": 103, "symmetry": "E2", "area_percent_of_strongest": 1, "kinetic_energy_and_motion": "Sm 91%"}, {"frequency_cm-1": 115, "symmetry": "E1", "area_percent_of_strongest": 10, "kinetic_energy_and_motion": "Sm 49%, Ag 28%, S 19%"}, {"frequency_cm-1": 134, "symmetry": "A", "area_percent_of_strongest": 31, "kinetic_energy_and_motion": "Sm 50%, S 43%"}, {"frequency_cm-1": 137, "symmetry": "E1", "area_percent_of_strongest": 9, "kinetic_energy_and_motion": "S 50%, Sm 33%, Si 16%"}, {"frequency_cm-1": 147, "symmetry": "E2", "area_percent_of_strongest": 6, "kinetic_energy_and_motion": "S 62%, Si 22%; shifts SiS₄ groups"}, {"frequency_cm-1": 148, "symmetry": "A", "area_percent_of_strongest": 10, "kinetic_energy_and_motion": "Sm 51%, S 46%"}, {"frequency_cm-1": 165, "symmetry": "A", "area_percent_of_strongest": 10, "kinetic_energy_and_motion": "S 67%, Sm 29%"}, {"frequency_cm-1": 170, "symmetry": "E1", "area_percent_of_strongest": 42, "kinetic_energy_and_motion": "S 92%"}, {"frequency_cm-1": 180, "symmetry": "E2", "area_percent_of_strongest": 10, "kinetic_energy_and_motion": "S 95%; turns SiS₄ groups"}, {"frequency_cm-1": 194, "symmetry": "E1", "area_percent_of_strongest": 18, "kinetic_energy_and_motion": "S 92%"}, {"frequency_cm-1": 196, "symmetry": "A", "area_percent_of_strongest": 13, "kinetic_energy_and_motion": "S 86%"}, {"frequency_cm-1": 208, "symmetry": "E1", "area_percent_of_strongest": 28, "kinetic_energy_and_motion": "S 94%"}, {"frequency_cm-1": 210, "symmetry": "E2", "area_percent_of_strongest": 3, "kinetic_energy_and_motion": "S 96%"}, {"frequency_cm-1": 224, "symmetry": "E2", "area_percent_of_strongest": 4, "kinetic_energy_and_motion": "S 95%; bends SiS₄ groups"}, {"frequency_cm-1": 233, "symmetry": "E2", "area_percent_of_strongest": "<1", "kinetic_energy_and_motion": "S 96%"}, {"frequency_cm-1": 234, "symmetry": "A", "area_percent_of_strongest": "<1", "kinetic_energy_and_motion": "S 93%; turns SiS₄ groups"}, {"frequency_cm-1": 238, "symmetry": "E1", "area_percent_of_strongest": 8, "kinetic_energy_and_motion": "S 86%; bends SiS₄ groups"}, {"frequency_cm-1": 278, "symmetry": "E2", "area_percent_of_strongest": 2, "kinetic_energy_and_motion": "S 87%"}, {"frequency_cm-1": 288, "symmetry": "A", "area_percent_of_strongest": 14, "kinetic_energy_and_motion": "S 89%; bends SiS₄ groups"}, {"frequency_cm-1": 289, "symmetry": "E1", "area_percent_of_strongest": 6, "kinetic_energy_and_motion": "S 91%"}, {"frequency_cm-1": 310, "symmetry": "A", "area_percent_of_strongest": 21, "kinetic_energy_and_motion": "S 94%; stretches Ag–S"}, {"frequency_cm-1": 316, "symmetry": "E2", "area_percent_of_strongest": 31, "kinetic_energy_and_motion": "S 91%; stretches Ag–S"}, {"frequency_cm-1": 319, "symmetry": "E1", "area_percent_of_strongest": 12, "kinetic_energy_and_motion": "S 90%; stretches Ag–S"}, {"frequency_cm-1": 395, "symmetry": "A", "area_percent_of_strongest": 100, "kinetic_energy_and_motion": "S 100%; stretches Si–S symmetrically"}, {"frequency_cm-1": 494, "symmetry": "E1", "area_percent_of_strongest": 1, "kinetic_energy_and_motion": "Si 61%, S 39%; stretches Si–S antisymmetrically"}, {"frequency_cm-1": 511, "symmetry": "E2", "area_percent_of_strongest": 3, "kinetic_energy_and_motion": "Si 61%, S 39%; stretches Si–S antisymmetrically"}, {"frequency_cm-1": 550, "symmetry": "A", "area_percent_of_strongest": 2, "kinetic_energy_and_motion": "Si 61%, S 39%; stretches Si–S antisymmetrically"}], "optical_modes_by_where_symmetry_allows_them": {"Raman": "12E2", "Raman and infrared": "11A + 11E1", "neither Raman nor infrared": "12B"}, "mean_electronic_permittivity": 6.84}, "ground_state": {"method": "r²SCAN", "program": "our DFT code", "energy_above_hull_meV_per_atom": 0, "magnetic_order_without_4f_moments": "none"}, "notes_on_the_results": {"notes": ["Its lines under 50 cm⁻¹ aren't counted among the strongest, in the shares or in the efficiencies. They lie close to the laser's own line, and their areas go nearly as the inverse square of an unsure frequency. As calculated, and in percent of the strongest line above 50 cm⁻¹, the area is 6 at 35 cm⁻¹.", "In the vibration at 395 cm⁻¹, with the largest move of an atom taken as 0.1 Å, the first-order changes of length include +0.08 to +0.10 Å for Si–S (2.10 to 2.14 Å long, and changing most at 2.14) and −0.06 to +0.01 Å for Sm–S (2.83 to 3.06 Å long, and changing most at 3.04).", "For the three strongest lines above 50 cm⁻¹, the sites with at least 15% of the kinetic energy are: S3 (77%) and S1 (22%) in the A line at 395 cm⁻¹; S2 (58%), S3 (18%) and S1 (16%) in the E1 line at 170 cm⁻¹; Sm (50%) and S3 (25%) in the A line at 134 cm⁻¹. An element's sites are numbered in the structure's order.", "With a least direct gap of only 2.26 eV in r²SCAN, the Raman strengths are rough, and in our test a gap of 1.2 eV gave ZnO the wrong strongest line. They grow fast as a gap narrows, so any error in the gap shows in them, and a laser of 2.33 eV that is near the real gap, or above it, gives other strengths, by resonance.", "Polar modes are given at their transverse frequencies, with only the Raman area that is scattered within about 15 cm⁻¹ of those. Their longitudinal and oblique waves scatter at other frequencies, up to 569 cm⁻¹, and are left out of the lines, the total and the shares."]}, "run_times": {"this_property": ["Our DFT code, r²SCAN DFPT Γ-point phonons, permittivity and Born charges with their ground state (24 atoms, 45 k-points, 288-point k-mesh for the field's response in a reduced basis): 30 min on 16 vCPUs (Intel Xeon).", "Our DFT code, r²SCAN DFPT Raman tensors and χ⁽²⁾ with their ground state (24 atoms, 36 k-points, 288-point k-mesh for the field's response in a reduced basis): 53 min on 32 vCPUs (Intel Xeon).", "Together these used 36 vCPU-hours."]}}